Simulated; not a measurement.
{"formula": "V2O3(SeO3)2", "space_group": "P2_1/c", "property": "point defect", "of": {"defect": "S on O's site", "site": ["O", "4e", 0.0643, 0.537, 0.8412]}, "method": {"name": "HSE06 supercell at one k-point, with the atoms held where r²SCAN+rVV10 left them after a search in PBEsol, and corrected for its size", "program": "VASP 6.6.1, with our DFT code for the band gap and the permittivities, and pydefect 0.10.1 for the correction"}, "notes": ["No charge more positive than +4 was calculated, though it may reach one, so a level may be missing. An electron that might trap itself beside it wasn't sought. Only the nearest neighbours are listed, so longer bonds may be left out.", "In such a compound of V, HSE06's gap may be too wide as well as too narrow, and the levels' depths err with it.", "The remaining notes are on the crystal's structure and ground state.", "In our tests on thirteen oxides of pentavalent V, the gap in r²SCAN was from 13% narrower than the measured one to 30% wider, and more often wider."], "caution": "Some of these results are doubtful; see the notes after them.", "values": {"host_band_gap_eV": 3.3, "stable_charges": [4, 2, 0], "further_charges_may_be_stable": true, "transition_levels": [{"charges": "+4/+2", "above_valence_band_eV": 1.64, "below_conduction_band_eV": 1.67}, {"charges": "+2/0", "above_valence_band_eV": 1.78, "below_conduction_band_eV": 1.53}]}, "structure": {"cell": {"a": 7.046, "b": 7.008, "c": 13.91, "beta": 101.2}, "sites": [["V", "4e", 0.0385, 0.1688, 0.4253], ["V", "4e", 0.388, 0.1286, 0.6313], ["Se", "4e", 0.0435, 0.72, 0.3581], ["Se", "4e", 0.4016, 0.6787, 0.6266], ["O", "4e", 0.0643, 0.537, 0.8412], ["O", "4e", 0.0918, 0.6967, 0.4829], ["O", "4e", 0.1708, 0.1707, 0.8932], ["O", "4e", 0.1864, 0.0618, 0.5305], ["O", "4e", 0.2023, 0.7355, 0.1656], ["O", "4e", 0.2025, 0.1924, 0.1654], ["O", "4e", 0.4672, 0.0974, 0.766], ["O", "4e", 0.4717, 0.7281, 0.4073], ["O", "4e", 0.4924, 0.1029, 0.3867]], "relaxed_in": "r²SCAN+rVV10", "starting_structure": "a calculated one from the Materials Project"}, "ground_state": {"method": "r²SCAN+rVV10", "program": "our DFT code", "energy_above_hull_meV_per_atom": 0, "magnetic_order": "none"}, "notes_on_the_results": {"notes": ["Charges from +4 to −2 were calculated, in a supercell of 104 atoms whose images lie 9.9 Å apart. There, at one mean-value k-point, away from Γ, VASP relaxed 25 defect structures with PBEsol, and then, with r²SCAN+rVV10, the best at each charge that the defect held. A relaxation stops, often at its first step in the second functional, once it is predicted to gain under 4 meV more in the first or 8 meV in the second, and that gain is counted. One that runs out of steps may have up to 50 meV left. The size correction (after Kumagai and Oba) uses a static permittivity of 5 to 26 by axis. Of three sites it is on the one that is lowest at a charge of 0, by 0.41 and 1.31 eV in PBEsol. Its other charges were started only there, and on another site its levels may differ. Of the nine sites that O has, only three were calculated.", "VASP then ran HSE06 on five of the defect's structures and on the perfect cell, with the atoms held. Those are the states that were stable in r²SCAN or might become so, and the hybrid hasn't tested any other charge. The valence-band top is the perfect cell's highest level, moved by r²SCAN's step from its k-point to the true top, and the gap of 3.3 eV is HSE06's by our DFT code.", "As the Fermi level rises through the gap, the defect's charge goes from +4 to +2, then 0. (+4/+2) lies 1.64 eV above the valence-band top and 1.67 eV below the conduction-band bottom. It takes more than one electron at once (negative U), and there the charge +3 lies 0.92 eV higher. (+2/0) lies 1.78 eV above the valence-band top and 1.53 eV below the conduction-band bottom. It takes more than one electron at once (negative U), and there the charge +1 lies 0.57 eV higher. No negative state was found to be stable in the gap.", "Counting from the valence-band top, the study from r²SCAN+rVV10's energies, in the same gap, has (+4/+2) at 1.46 eV; (+2/0) at 1.70 eV.", "At a charge of 0, it has 1 Se at 2.18 Å and 1 V at 2.32 Å, where O had 1 Se at 1.73 Å and 1 V at 1.89 Å, and lies 0.4 Å off the site. At a charge of +2, it has 1 O at 1.62 Å, where O had 1 Se at 1.73 Å and 1 V at 1.89 Å (of which 1 V is now 2.38 Å away and 1 Se is now 2.34 Å away), and lies 0.5 Å off the site, and one O atom has moved 1.2 Å towards the defect's site. At a charge of +4, it has 2 O at 1.57 to 1.62 Å, where O had 1 Se at 1.73 Å and 1 V at 1.89 Å (of which 1 V is now 2.47 Å away and 1 Se is now 3.39 Å away), and lies 1.1 Å off the site, and one Se atom has moved 0.9 Å away from the defect's site.", "At a charge of +4, HSE06 leaves a force of 1.1 eV/Å, net of any in the perfect cell, on an atom, so that state might gain up to some tenths of an eV by relaxing.", "The remaining notes are on the crystal's structure and ground state.", "Learned potentials relaxed some other structures of this formula and put them higher, and DFT didn't calculate them, so one may still be lower."], "on_the_method": {"known_error": "This sort of defect wasn't checked systematically, but donors' levels deeper than 0.1 eV were 0.3 eV from measured ones on average, and anion vacancies' 0.5 eV."}}, "run_times": {"this_property": ["Our DFT code, r²SCAN single point, 2 runs (52 atoms): 10 s (18 k-points) and 24 s (72 k-points) on 16 vCPUs (AMD EPYC).", "Our DFT code, r²SCAN single point with band energies, 3 runs (52 atoms): from 13 s (18 k-points, bands at 5 k-points) to 37 s (18 k-points, bands at 66 k-points) on 16 vCPUs (AMD EPYC), summing to 64 s.", "Our DFT code, HSE06 single point (52 atoms, 18 k-points): 4.8 min on 32 vCPUs (AMD EPYC).", "Our DFT code, r²SCAN DFPT Γ-point phonons, permittivity and Born charges with their ground state (52 atoms, 24 k-points, further k-points of its own for the field's response): 5.8 min on 16 vCPUs (AMD EPYC).", "pydefect, finite-size charge corrections, 27 runs: 2 to 4 s each on 4 vCPUs (AMD EPYC), summing to 83 s.", "Its runs, timed or not, include those on the perfect crystal, and the semilocal search for the defect's structures."]}}